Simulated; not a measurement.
{"formula": "BaZn2O3", "space_group": "Immm", "property": "phonon spectrum", "method": {"name": "harmonic phonons by finite displacements in r²SCAN", "program": "The DFT code for the forces and phonopy 4.13 for the interpolation, with our own scripts for the force constants and sums", "known_error": "In our tests of r²SCAN on insulators without moments, the highest optical frequency at Γ, without any longitudinal shift, was typically 1.3% from the measured one (91 crystals) and the entropy at 298 K 1.2% (62), with nine in ten within about 6 and 4%, but one soft polar mode was 30% too low."}, "notes": ["The force constants are from frozen waves at 12 distinct wavevectors, on a superlattice that is at least 11 Å across.", "The LO–TO splitting is from Born charges and ε∞ found by perturbation theory with r²SCAN.", "The optical frequencies at Γ are without the shift of the longitudinal modes.", "The sums over the modes are given whether or not the crystal survives to each temperature, and leave out anharmonicity and thermal expansion.", "An instability between the calculated wavevectors could be missed, as could a weak one to a uniform strain.", "The Debye temperature is that of a Debye spectrum with the same mean frequency, and can lie far from the usual one, which rests on the sound waves.", "The dispersion's lines are in the reciprocal axes of the conventional cell, and run from Γ up to the wave that doubles the primitive cell. A point with * is interpolated, which is least sure for the lowest branches, and can make a real mode imaginary. At ζ = 0 the longitudinal modes have their shift for that direction.", "Wavevectors q are in the reciprocal axes of the conventional cell.", "The remaining notes are on the crystal's structure and ground state.", "The gap of an oxide of Zn, Cd, In or tetravalent Sn in r²SCAN is often half the real one."], "values": {"has_imaginary_modes": false, "highest_frequency_cm-1": 607, "optical_frequencies_at_gamma_cm-1": [91, 114, 137, 162, 164, 166, 174, 243, 272, 318, 318, 348, 447, 456, 552], "highest_longitudinal_frequency_at_gamma_cm-1": 607, "frequencies_at_zone_boundary_cm-1": {"q = (0, 0, 1)": [59, 65, 79, 98, 111, 153, 169, 180, 185, 188, 208, 230, 297, 356, 448, 451, 455, 601], "q = (0, 1/2, 1/2)": [72, 80, 108, 125, 133, 139, 170, 174, 199, 213, 247, 308, 379, 406, 412, 417, 460, 577], "q = (1/2, 0, 1/2)": [73, 80, 125, 133, 136, 138, 180, 196, 237, 266, 295, 322, 325, 357, 368, 484, 487, 560], "q = (1/2, 1/2, 0)": [74, 82, 109, 133, 151, 169, 180, 198, 215, 224, 228, 239, 272, 326, 333, 483, 532, 566]}, "dispersion_cm-1": {"(ζ, 0, 0)": {"ζ = 0": [0, 0, 0, 98, 114, 137, 162, 164, 166, 218, 243, 272, 318, 318, 447, 456, 531, 552], "ζ = 1/4*": [52, 68, 115, 118, 127, 128, 152, 196, 201, 236, 269, 301, 307, 317, 428, 470, 520, 551], "ζ = 1/2": [72, 79, 129, 133, 136, 136, 168, 214, 229, 266, 300, 307, 335, 357, 368, 468, 503, 559], "ζ = 3/4*": [67, 77, 108, 120, 132, 156, 173, 192, 201, 248, 254, 255, 292, 398, 421, 427, 482, 582], "ζ = 1": [59, 65, 79, 98, 111, 153, 169, 180, 185, 188, 208, 230, 297, 356, 448, 451, 455, 601]}, "(0, ζ, 0)": {"ζ = 0": [0, 0, 0, 91, 116, 137, 164, 166, 174, 243, 272, 318, 318, 348, 447, 456, 473, 552], "ζ = 1/4*": [55, 58, 92, 100, 119, 128, 160, 183, 194, 221, 261, 314, 367, 375, 421, 445, 465, 560], "ζ = 1/2": [72, 77, 107, 131, 132, 140, 163, 182, 186, 213, 270, 292, 380, 406, 412, 419, 460, 576], "ζ = 3/4*": [67, 76, 85, 105, 128, 152, 173, 185, 185, 195, 236, 254, 337, 374, 422, 439, 470, 594], "ζ = 1": [59, 65, 79, 98, 111, 153, 169, 180, 185, 188, 208, 230, 297, 356, 448, 451, 455, 601]}, "(0, 0, ζ)": {"ζ = 0": [0, 0, 0, 91, 114, 162, 164, 166, 169, 174, 243, 272, 318, 348, 446, 447, 456, 607], "ζ = 1/4*": [20, 23, 47, 90, 112, 163, 163, 164, 167, 176, 240, 268, 315, 349, 447, 448, 456, 606], "ζ = 1/2": [39, 43, 87, 88, 108, 155, 159, 166, 178, 178, 230, 258, 308, 352, 448, 450, 454, 604], "ζ = 3/4*": [53, 58, 82, 101, 110, 155, 160, 168, 179, 195, 212, 242, 300, 355, 448, 452, 453, 602], "ζ = 1": [59, 65, 79, 98, 111, 153, 169, 180, 185, 188, 208, 230, 297, 356, 448, 451, 455, 601]}}, "density_of_states": {"bin_width_cm-1": 40, "percent_of_modes": [0, 8, 10, 14, 12, 12, 7, 6, 6, 4, 3, 5, 5, 1, 5, 0]}, "mean_frequency_cm-1": 254, "mean_frequency_by_element_cm-1": {"Ba": 102, "Zn": 181, "O": 353}, "debye_temperature_of_the_mean_frequency_K": 487, "widest_gap_cm-1": 20, "branch_groups": [{"branches": 17, "range_cm-1": [0, 532], "kinetic_energy_percent": {"O": 47, "Zn": 35, "Ba": 18}}, {"branches": 1, "range_cm-1": [552, 607], "kinetic_energy_percent": {"O": 96}}], "zero_point_energy_meV_per_atom": 47.2, "vibrational_free_energy_meV_per_atom": {"50 K": 47, "100 K": 44, "200 K": 31, "298 K": 8, "600 K": -102, "1000 K": -305}, "vibrational_entropy_J_per_K_mol_atoms": {"50 K": 2.2, "100 K": 7.7, "200 K": 18.2, "298 K": 26.3, "600 K": 42.3, "1000 K": 54.7}, "isochoric_heat_capacity_J_per_K_mol_atoms": {"50 K": 4.8, "100 K": 11.5, "200 K": 18.6, "298 K": 21.5, "600 K": 24.0, "1000 K": 24.6}, "isochoric_specific_heat_at_298_K_J_per_g_K": 0.408, "mean_on_site_force_constant_N_per_m": {"Ba": 101, "Zn": 152, "O": 133}, "rms_displacement_along_one_axis_at_298_K_Å": {"Ba": 0.087, "Zn": 0.079, "O": 0.089}, "rms_displacement_along_one_axis_at_0_K_Å": {"Ba": 0.037, "Zn": 0.041, "O": 0.06}, "rms_displacement_by_axis_at_298_K_Å": {"Ba": {"a": 0.08, "b": 0.092, "c": 0.089}, "Zn": {"a": 0.08, "b": 0.086, "c": 0.071}, "O": {"a": 0.09, "b": 0.09, "c": 0.086}}}, "structure": {"cell": {"a": 3.531, "b": 4.31, "c": 10.47}, "sites": [["Ba", "2a", 0, 0, 0], ["Zn", "4i", 0, 0, 0.3111], ["O", "2c", 0.5, 0.5, 0], ["O", "4j", 0.5, 0, 0.2146]], "relaxed_in": "r²SCAN", "starting_structure": "a calculated one from the Alexandria database"}, "ground_state": {"method": "r²SCAN", "program": "dft", "energy_above_hull_meV_per_atom": 23, "magnetic_order": "none"}, "notes_on_the_results": {"notes": ["The zone's boundary is listed only where a wave doubles the cell. The softest mode there has 91% of its kinetic energy on Ba, and moves the atoms mostly along a. Ba moves furthest."]}, "run_times": {"this_property": ["r²SCAN single point, 9 runs (6 atoms, 512 k-points): 22 to 37 s each on 4 vCPUs (AMD EPYC), summing to 3.9 min.", "r²SCAN single point, 54 runs: from 11 s (12 atoms, 256 k-points) to 33 s (24 atoms, 128 k-points) on 16 vCPUs (AMD EPYC), summing to 19 min.", "r²SCAN DFPT permittivity and Born charges with their ground state (6 atoms, 200 k-points, further k-points of its own for the field's response): 26 s on 4 vCPUs (AMD EPYC).", "phonopy, phonon spectrum and thermal properties from given force constants (6 atoms): 5 s on 4 vCPUs (Intel Xeon).", "phonopy, phonon density of states from given force constants (6 atoms): 3 s on 4 vCPUs (Intel Xeon).", "phonopy, phonon dispersion from given force constants (6 atoms): 2 s on 4 vCPUs (Intel Xeon).", "Together these used 5.4 vCPU-hours."]}}